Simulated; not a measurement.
{"formula": "Mg7Ga4", "space_group": "P-6m2", "property": "Bader charges", "method": {"name": "r²SCAN, with Bader's analysis of the density", "program": "our DFT code", "known_error": "In our tests on over 100 crystals, our DFT code's and VASP's mean charges of an element differed by 0.01 e in the median, and by about 0.3 e at most, in perchlorates, where our DFT code's match a calculation with all the electrons."}, "notes": ["Sites are numbered by element in the order of the structure's list, and are given only where an element's atoms differ by 0.05 e or more.", "A Bader charge is not an oxidation state: in a salt it's usually smaller, and in an alloy it also counts how the atoms share the space.", "Our own script averages the atoms' charges, and gives any maximum of the density on a bond between two like atoms of a non-metal or metalloid to those atoms.", "Electrons between the atoms, as in an electride, count as an atom's unless the density has a maximum there."], "structure": {"cell": {"a": 8.889, "c": 3.213}, "sites": [["Mg", "1a", 0, 0, 0], ["Mg", "3j", 0.5328, 0.4672, 0], ["Mg", "3k", 0.1881, 0.8119, 0.5], ["Ga", "1c", "1/3", "2/3", 0], ["Ga", "3k", 0.8349, 0.1651, 0.5]], "relaxed_in": "r²SCAN", "starting_structure": "a calculated one from the Alexandria database"}, "values": {"mean_charges_e": {"Mg": 1.47, "Ga": -2.58}, "charges_of_unlike_sites_e": {"Ga1": -2.87, "Ga2": -2.48}, "mean_basin_volumes_Å3": {"Mg": 7.6, "Ga": 41.6}}, "ground_state": {"method": "r²SCAN", "program": "our DFT code", "energy_above_hull_meV_per_atom": 12, "magnetic_order": "none"}, "run_times": {"this_property": ["Our DFT code, r²SCAN single point with Bader charges (11 atoms, 540 k-points): 37 s on 4 vCPUs (AMD EPYC)."]}}